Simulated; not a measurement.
{"property": "capture of carriers at a defect's level", "host": "wurtzite AlN", "formula": "AlN", "space_group": "P6_3mc", "defect": "a vacancy of Al next to a vacancy of N", "symbol": "v_Al–v_N", "level": "(+1/0)", "series": ["Capture at the levels of v_Al–v_N in wurtzite AlN", "Capture at the (+1/0) level of v_Al in wurtzite AlN, alone and with a neighbouring defect", "Capture at the (+1/0) level of v_N in wurtzite AlN, alone and with a neighbouring defect"], "method": "Every value is calculated by DFT, and not measured, in our plane-wave PAW DFT code. Each is under its method's name: the screened hybrid HSE06; DD-r²SCAN, which is r²SCAN with a share of 1/ε∞ = 0.236 of unscreened exact exchange; the middle-range hybrid HISS; or plain r²SCAN, whose gap is too narrow. The cell has 160 sites, on r²SCAN's lattice, with one mean-value k-point and smooth cutoffs centred on 480 eV (HSE06 and HISS) and 510 eV (DD-r²SCAN and r²SCAN). Each charge's start came from a search of many sites, shapes and spins in r²SCAN and HSE06, on an earlier build. HSE06 relaxed those starts. To find two states that a downhill path joins, one charge's structure is then given the other charge and relaxed. Each method relaxed both states at those spins, and followed each along the line through the minima, with closed shells kept unpolarised. Lower electronic states were searched for at both minima's structures, and not at the other points. The points take a looser SCF tolerance than the default, which moved a test's energy by under 0.2 meV. Where the carrier leaves its orbital on the defect, the difference of the two curves is extended as a straight line. Levels have Kumagai and Oba's correction (Phys. Rev. B 89, 195205), and count from that method's own band edges. The ions beyond the cell are added, as a second vibration that a point charge displaces, to the relaxation energies, Huang–Rhys factors, light, barriers and cross-sections. Cross-sections follow Alkauskas, Yan and Van de Walle (Phys. Rev. B 90, 075202), on each method's anharmonic curves. All take HSE06's electron–phonon coupling with the bands within 26 meV of the edge, uncorrected for the cell's charge, and a point charge's Sommerfeld factor at HSE06's harmonic mean mass. That analysis is by our own code. There is no spin–orbit coupling, dispersion term, vibrational entropy or narrowing of the gap by vibrations.", "lab_check": {"result": "This kind missed most of the marks that were set before it was compared with measurements. Only its levels passed. The figures are HSE06's, mostly for Si, Ge and GaN, and no gate oxide or silicon nitride was checked.", "levels": "Passed in HSE06 and DD-r²SCAN, and missed in the other two. 55 of 57 were found, and missed by 0.13 eV on average (10% of the gap), and by up to 0.67. DD-r²SCAN's missed by 0.13, HISS's by 0.18 and r²SCAN's by 0.28. Differences within a host missed by 0.14 eV, which is 90% of their mean size, though those over 0.2 eV had the right sign in 93% of pairs. The only three in oxides (Ga₂O₃ and ZnO) were all about 0.4 eV too shallow (34 to 71% of their depth). HSE06's gaps of GaN and AlN are 8% too narrow, and the other hybrids' 5 to 16% too wide. Oxides' gaps may be further off.", "relaxation_energies": "Missed. 20 were too large by 0.17 eV on average (53% of the measured mean), as an offset and not a factor, and the other hybrids' were larger still. In GaN about 0.07 eV of that comes from how the measured ones are defined. Changes within a host were good to 28%, and those over 0.1 eV had the right sign in 96% of pairs. Ten phonon energies were 37% too low, largely as they leave out the ions beyond the cell.", "light": "Missed. All 16 energies were too low, by 0.45 eV on average (17%; DD-r²SCAN's missed by 12% and HISS's by 11%) and by up to 1.3 in ZnO, though changes over 0.2 eV within a host all had the right sign. Ten widths in GaN were within 11% on average, but their order was unreliable.", "cross_sections": "Missed badly. 30 of 44 got a value. The 16 that release under three times their relaxation energy were off by a median factor of 10, and by up to 10⁵. The other 14 were off by a median factor of about 6,000, and by up to 10¹⁰ or more, nearly all too low, as were all 7 at attractive centres.", "barriers": "Missed. The cross-sections' own had a value for only 11, which missed by 0.02 eV on average, or as much as their size. Of the 16 classical barriers on the curves, 8 were under 0.1 eV, and the rest were 0.12 to 2.3 eV. So a high barrier or a small cross-section here doesn't show that the real capture is slow."}, "known_error": "A random sample, of 69 levels of 25 defects, was repeated in HSE06 in a cell about twice as large, at one k-point. In gaps over 2 eV the levels moved by 0.3% of the gap on average, the relaxation energies by 1.5% of their mean and the barriers by 5% of theirs. In narrower gaps those were 1.3%, 7% and 27%, the last mostly in a few cases. Cross-sections typically moved under twofold, but at worst by over 10⁵ (in Ge). By the later, fuller set of those repeats, about one in nine distances between the minima, and one in seven Huang–Rhys factors, moved by 10% or more. Searching 26 crossings in all coordinates changed their barriers by about 20% of their mean, and lowered 5 by over 0.1 eV. In a small cell, VASP's HSE06 repeated 172 sums of the two relaxation energies to 0.3% of their mean in the wider gaps, and to 0.5% in the narrower. In one more it ended in another electronic state, and was 55% higher. A barrier that rests on an extended curve is rough. Searching 61 defects again, with three times the random moves, found a lower state at 7 of their 183 stable charges (4%).", "definitions": "Q is the mass-weighted distance along the straight line from the higher charge's minimum (x = 0) to the lower's (x = 1). A charge's relaxation energy is its energy at the other's structure above its own minimum. Its phonon energy is from the cell's curvature along Q about that minimum, and its Huang–Rhys factor counts the phonons in its relaxation. A barrier on the curves is the least classical energy at which the two states meet, with the carrier at its band's edge. Tunnelling or a crossing off the line can make a real activation energy far lower, and a repulsive centre's field adds to it. Marcus's is (released − λ)²/4λ, for the mean relaxation energy λ, where the two are within twofold. A capture is inverted if it releases more than the final charge's relaxation energy. Light's energies are vertical ones, between the level and that band's edge. They're given where they lie in the gap and both charges keep the carrier on the defect, and don't show that it glows. A width is at half height, for a Gaussian. It takes one vibration along the line for all those in the cell, and so is narrower than they would give wherever soft and stiff ones both take part. A cross-section is for direct capture by many phonons alone, into one final structure, and is the coefficient over √(3kT/m), with the density-of-states mass. It leaves out capture through excited or hydrogen-like states, other vibrations, Auger capture and light, so a real one can be far larger. The carrier is taken to be in its band, though many oxides trap holes by themselves. A host's atom between the sites, with an empty site beside it, has sometimes just swung aside by about 1 Å, with its bonds whole. A small v is a vacancy.", "notes_with_values_in_HSE06_unless_they_name_another_method": ["Some of these results are doubtful; see the notes after them."], "band_gap_eV": {"HSE06": 5.59, "DD-r²SCAN": 6.65, "HISS": 6.62, "r²SCAN": 4.91}, "level_above_valence_band_eV": {"HSE06": 1.72, "DD-r²SCAN": 2.29, "HISS": 2.23, "r²SCAN": 1.24}, "distance_between_the_minima_u½Å": {"HSE06": 1.22, "DD-r²SCAN": 1.23, "HISS": 1.25, "r²SCAN": 1.05}, "longest_move_of_an_atom_Å": {"HSE06": 0.11, "DD-r²SCAN": 0.12, "HISS": 0.12, "r²SCAN": 0.09}, "part_of_each_relaxation_energy_from_ions_beyond_the_cell_eV": 0.2, "states": [{"charge": 1, "net_spin_μB": 1, "structure_in_HSE06": "A 4-fold site of N is empty. A 4-fold site of Al is empty. The two empty sites are 1.89 Å apart. Of the host's other atoms, these have drawn together: Al–N from 3.08 to 2.25 Å.", "relaxation_energy_eV": {"HSE06": 0.69, "DD-r²SCAN": 0.81, "HISS": 0.88, "r²SCAN": 0.49}, "phonon_energy_meV": {"HSE06": 55, "DD-r²SCAN": 58, "HISS": 60, "r²SCAN": 52}, "Huang_Rhys_factor": {"HSE06": 11.0, "DD-r²SCAN": 12.0, "HISS": 13.0, "r²SCAN": 7.3}}, {"charge": 0, "net_spin_μB": 0, "structure_in_HSE06": "A 4-fold site of N is empty. A 4-fold site of Al is empty. The two empty sites are 1.89 Å apart. Of the host's other atoms, these have drawn together: Al–N from 3.08 to 2.28 Å.", "relaxation_energy_eV": {"HSE06": 0.81, "DD-r²SCAN": 0.87, "HISS": 0.92, "r²SCAN": 0.66}, "phonon_energy_meV": {"HSE06": 60, "DD-r²SCAN": 62, "HISS": 64, "r²SCAN": 60}, "Huang_Rhys_factor": {"HSE06": 12.0, "DD-r²SCAN": 13.0, "HISS": 13.0, "r²SCAN": 9.4}}], "electron_capture": {"reaction": "v_Al–v_N(+1) + e⁻ → v_Al–v_N(0)", "centre": "attractive", "energy_released_eV": {"HSE06": 3.88, "DD-r²SCAN": 4.36, "HISS": 4.39, "r²SCAN": 3.67}, "barrier_on_the_curves_eV": {"HSE06": "over 2.5", "DD-r²SCAN": "over 2.5", "HISS": "over 2.5", "r²SCAN": "over 2.5"}, "Marcus's_barrier_eV": {"HSE06": "over 2.5", "DD-r²SCAN": "over 2.5", "HISS": "over 2.5", "r²SCAN": "over 2.5"}, "emitted_light_eV": {"HSE06": 3.07, "DD-r²SCAN": 3.49, "HISS": 3.47, "r²SCAN": 3.01}, "its_width_at_0_K_eV": {"HSE06": 0.57, "DD-r²SCAN": 0.59, "HISS": 0.61, "r²SCAN": 0.54}, "absorbed_light_that_frees_the_carrier_eV": {"HSE06": 4.56, "DD-r²SCAN": 5.17, "HISS": 5.27, "r²SCAN": 4.16}, "doubts_on_the_cross_section": "In HSE06 the capture releases over three times its relaxation energy, where one vibration gives far too little, and other routes usually take over. An attractive centre often captures much faster through its hydrogen-like states.", "direct_multiphonon_cross_section_at_300_K_cm²": {"HSE06": "under 1e-24", "DD-r²SCAN": "under 1e-24", "HISS": "under 1e-24", "r²SCAN": "under 1e-24"}, "in_HSE06": {"coupling_eV_per_u½Å": 0.012, "coupling_taken_at": "v_Al–v_N(+1)", "Sommerfeld_factor_at_300_K": 11.0}}, "hole_capture": {"reaction": "v_Al–v_N(0) + h⁺ → v_Al–v_N(+1)", "centre": "neutral", "energy_released_eV": {"HSE06": 1.72, "DD-r²SCAN": 2.29, "HISS": 2.23, "r²SCAN": 1.24}, "barrier_rests_on_an_extended_curve_in": "HSE06, DD-r²SCAN, HISS and r²SCAN", "Marcus's_barrier_eV": {"HSE06": 0.31, "DD-r²SCAN": 0.62, "HISS": 0.49, "r²SCAN": 0.19}, "emitted_light_eV": {"HSE06": 1.03, "DD-r²SCAN": 1.48, "HISS": 1.35, "r²SCAN": 0.74}, "its_width_at_0_K_eV": {"DD-r²SCAN": 0.54, "HISS": 0.58, "r²SCAN": 0.41}, "absorbed_light_that_frees_the_carrier_eV": {"HSE06": 2.53, "DD-r²SCAN": 3.16, "HISS": 3.15, "r²SCAN": 1.9}, "direct_multiphonon_cross_section_at_300_K_cm²": {"HSE06": 3.1e-18, "DD-r²SCAN": 1.5e-20, "HISS": 2.2e-19, "r²SCAN": 7.9e-18}, "its_range_among_the_hybrids_in_decades": 2.3, "in_HSE06": {"coupling_eV_per_u½Å": 0.019, "coupling_taken_at": "v_Al–v_N(+1)", "Sommerfeld_factor_at_300_K": 1.0, "coefficient_at_300_K_cm³_per_s": 2.9e-11, "cross_section_cm²": {"150 K": 2.9e-18, "450 K": 4.9e-18}, "its_activation_energy_near_300_K_eV": 0.02}}, "agreement_between_methods": {"the_level_lies": {"in the gap's lower half": "HSE06, DD-r²SCAN, HISS and r²SCAN"}, "the_lower_barrier_on_the_curves_is": {"the hole's": "HSE06, DD-r²SCAN, HISS and r²SCAN"}, "the_electron's_capture_is": {"inverted": "HSE06, DD-r²SCAN, HISS and r²SCAN"}, "the_hole's_capture_is": {"inverted": "HSE06, DD-r²SCAN, HISS and r²SCAN"}, "range_of_λ_among_the_hybrids_as_percent_of_its_mean": 19}, "atoms_in_HSE06": {"orbital_that_takes_the_carrier": "By Löwdin's projections at x = 0.5 and one k-point, which can make like atoms differ, it has 66% on N3 (mostly p) and 8% on N2 (mostly p), and 3% on the half of the atoms that is furthest from the defect.", "bonds_and_near_distances_that_change_most_Å_from_+1_to_0": ["N1–N2 3.346 → 3.434", "Al4–N3 1.882 → 1.795", "N3–Al6 1.862 → 1.781", "Al5–N3 1.874 → 1.799", "N5–Al4 1.871 → 1.913", "Al6–N4 1.892 → 1.928", "Al4–N6 1.880 → 1.916", "Al2–Al3 3.974 → 3.942", "N3–N2 3.405 → 3.431"], "shortest_distances_between_a_vacancy's_neighbours_Å": ["N–N 3.35 → 3.43 (3.07 in the perfect crystal)", "N–N 3.41 → 3.43 (3.07 in the perfect crystal)", "N–N 3.42 → 3.42 (3.11 in the perfect crystal)", "Al–Al 3.77 → 3.77 (3.11 in the perfect crystal)", "Al–Al 3.95 → 3.94 (3.07 in the perfect crystal)", "Al–Al 3.97 → 3.94 (3.07 in the perfect crystal)"], "columns": "atom | place at x = 0, in Å from the defect's middle | move to x = 1, in Å | moments at x = 0 and 1, in μB | Bader charges likewise", "nearest_atoms": ["N1 | -2.43 -0.52 -0.35 | -0.03 -0.03 0.00 | 0.03 0.00 | -2.39 -2.41", "N2 | -0.74 0.47 2.37 | -0.01 -0.03 0.09 | 0.04 0.00 | -2.38 -2.42", "N3 | -0.77 2.48 -0.38 | 0.02 -0.07 0.03 | 0.71 0.00 | -1.77 -2.41", "Al1 | 0.75 -2.60 0.42 | 0.00 0.00 0.00 | 0.00 0.00 | 2.42 2.42", "Al2 | 2.64 0.65 0.44 | -0.02 0.01 -0.01 | 0.00 0.00 | 2.42 2.42", "Al3 | 0.76 -0.44 -2.89 | -0.01 0.01 0.03 | 0.00 0.00 | 2.46 2.46", "Al4 | -0.78 2.24 -2.25 | 0.01 0.01 0.11 | 0.03 0.00 | 2.49 2.48", "N4 | 2.33 2.26 -0.31 | 0.01 0.02 0.00 | 0.00 0.00 | -2.48 -2.49", "Al5 | -2.38 3.14 0.33 | 0.09 -0.03 -0.04 | 0.03 0.00 | 2.49 2.48", "N5 | -0.81 0.47 -2.84 | -0.01 0.01 0.00 | 0.00 0.00 | -2.48 -2.48", "Al6 | 0.80 3.17 0.34 | -0.07 -0.02 -0.04 | 0.03 0.00 | 2.49 2.48", "N6 | -2.34 3.14 -2.80 | 0.00 0.00 0.00 | 0.01 0.00 | -2.48 -2.48"]}, "curves_in_HSE06": {"columns": "x | Q in u½Å | the cell's energy in eV above its own minimum, of v_Al–v_N(+1) | of v_Al–v_N(0). Brackets mark a point that the curve leaves out, as one charge's electrons are changing their state there or before it, and a dash one that wasn't obtained.", "points": ["-2.23 | -2.71 | 2.589 | 5.383", "-1.62 | -1.97 | 1.393 | 3.744", "-1.05 | -1.28 | 0.597 | 2.416", "-0.51 | -0.63 | 0.143 | 1.362", "0.00 | 0.00 | 0.000 | 0.611", "0.25 | 0.30 | 0.034 | 0.348", "0.50 | 0.61 | 0.132 | 0.156", "0.75 | 0.91 | 0.289 | 0.040", "1.00 | 1.22 | (0.486) | 0.000", "1.47 | 1.79 | (0.735) | 0.145", "1.96 | 2.38 | – | 0.607", "2.44 | 2.97 | – | 1.408", "2.94 | 3.58 | – | 2.608"]}, "host_crystal": {"primitive_cell_Å": ["3.1071 0.0000 0.0000", "-1.5536 2.6908 0.0000", "0.0000 0.0000 4.9789"], "supercell_matrix": [[-4, 0, 0], [1, -2, 2], [2, 5, 0]], "nearest_image_Å": 12.4, "means_over_directions_in_r²SCAN": {"optical_permittivity": 4.24, "static_permittivity": 8.23, "mean_longitudinal_optical_phonon_meV": 113}, "masses_of_one_band_and_valley_in_HSE06": {"electron": {"density_of_states": 0.3, "harmonic_mean": 0.3}, "hole": {"density_of_states": 1.6, "harmonic_mean": 0.64}}}, "notes_on_the_results": {"notes_with_values_in_HSE06_unless_they_name_another_method": ["This v_Al–v_N(0) lies 0.03 eV above the lowest that was found at that charge. The level between the two charges' lowest states is at 1.69 eV from the valence band's edge.", "In HSE06 the carrier changes its orbital on the defect between the minima. The curves keep to one orbital, so barriers beyond that change are less sure."]}, "run_times": ["HSE06 relaxation and search for lower electronic states in our DFT code, 3 runs (158 atoms): 17 to 22 s each on one H100.", "HSE06 in our DFT code: both charges' relaxations, the points of both curves, and the searches for lower electronic states (158 atoms): 106 s on one H100.", "HSE06 relaxation of the perfect supercell, and band edges in the primitive cell, in our DFT code (160 atoms): 16 s on one H200.", "HSE06 electron–phonon couplings with the band edges in our DFT code (158 atoms): 84 s on one H100.", "DD-r²SCAN in our DFT code: both charges' relaxations, the points of both curves, and the searches for lower electronic states (158 atoms): 136 s on one H100.", "DD-r²SCAN relaxation of the perfect supercell, and band edges in the primitive cell, in our DFT code (160 atoms): 17 s on one H200.", "HISS in our DFT code: both charges' relaxations, the points of both curves, and the searches for lower electronic states (158 atoms): 196 s on one H100.", "HISS relaxation of the perfect supercell, and band edges in the primitive cell, in our DFT code (160 atoms): 34 s on one H200.", "r²SCAN in our DFT code: both charges' relaxations, the points of both curves, and the searches for lower electronic states (158 atoms): 447 s on 32 vCPUs (Intel Xeon 6975P-C).", "r²SCAN relaxation of the perfect supercell, and band edges in the primitive cell, in our DFT code (160 atoms): 12 s on one H200."]}